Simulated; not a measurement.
{"formula": "Ba6Zn5", "space_group": "Immm", "property": "electric field gradients and quadrupole couplings", "method": {"name": "r²SCAN", "program": "dft", "known_error": "These runs use the DFT code's usual PAW data, as the ground state did."}, "notes": ["The gradients are for atoms at rest. Vzz is the tensor's principal value of largest size. A coupling is the size of eQVzz/h, for the isotope's tabulated quadrupole moment Q (Stone, IAEA, INDC(NDS)-0833, 2021). A site's number counts its element's sites in the structure's order.", "The gradients are those of the magnetic state, whose order, uneven filling of the orbitals or slight distortion can give a site a gradient or an asymmetry that the structure's symmetry forbids. Where it makes a site's atoms differ, the largest is given. An NQR line leaves out the hyperfine field of that order, which would split it."], "caution": "Some of these results are doubtful; see the notes after them.", "structure": {"cell": {"a": 5.784, "b": 8.158, "c": 17.288}, "sites": [["Ba", "4g", 0, 0.2438, 0], ["Ba", "8l", 0, 0.2534, 0.3318], ["Zn", "2b", 0, 0.5, 0.5], ["Zn", "4i", 0, 0, 0.1664], ["Zn", "4j", 0.5, 0, 0.3294]], "relaxed_in": "r²SCAN", "starting_structure": "a guess, made by putting other elements into a known structure and scaling its cell"}, "values": {"sites": {"Ba1": {"Vzz_1e21_V_per_m2": -3.67, "asymmetry": 0.45, "isotope": "137Ba", "quadrupole_coupling_size_MHz": 20.9, "highest_NQR_line_MHz": 10.8}, "Ba2": {"Vzz_1e21_V_per_m2": 4.05, "asymmetry": 0.05, "isotope": "137Ba", "quadrupole_coupling_size_MHz": 23.1, "highest_NQR_line_MHz": 11.6}, "Zn1": {"Vzz_1e21_V_per_m2": -1.22, "asymmetry": 0.56, "Vzz_axis": "along a", "isotope": "67Zn", "quadrupole_coupling_size_MHz": 3.6, "highest_NQR_line_MHz": 1.02}, "Zn2": {"Vzz_1e21_V_per_m2": 0.63, "asymmetry": 0.07, "Vzz_axis": "along b", "isotope": "67Zn", "quadrupole_coupling_size_MHz": 1.85, "highest_NQR_line_MHz": 0.556}, "Zn3": {"Vzz_1e21_V_per_m2": 0.34, "asymmetry": 0.34, "Vzz_axis": "along a", "isotope": "67Zn", "quadrupole_coupling_size_MHz": 0.993, "highest_NQR_line_MHz": 0.291}}}, "ground_state": {"method": "r²SCAN", "program": "dft", "energy_above_hull_meV_per_atom": 41, "magnetic_order": "ferromagnetic", "kind_of_order_is_decided_in_this_method": false}, "notes_on_the_results": {"notes": ["At Zn3, a coarser mesh of k-points changes the gradient by 11%.", "At Ba1 and Ba2, a coarser mesh of k-points may change the gradient by up to a quarter, or by 0.04 × 10²¹ V/m² where it is small.", "The remaining notes are on the crystal's structure and ground state.", "The magnetic order is undecided, since no order with opposed spins was tried. DFT often gives a metal weak moments that the real one lacks, so this one's may not be real."]}, "run_times": {"this_property": ["r²SCAN single point with electric field gradients (11 atoms, 480 k-points, spin-polarised): 70 s on 16 vCPUs (Intel Xeon).", "r²SCAN single point with electric field gradients on a coarser k-mesh as a check (11 atoms, 240 k-points, spin-polarised): 3.7 min on 4 vCPUs (Intel Xeon).", "Together these used 33 vCPU-minutes."]}}